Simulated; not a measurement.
{"formula": "SiO2", "space_group": "Cc", "property": "point defect", "of": {"defect": "N on O's site", "site": ["O", "4a", 0.4402, 0.4433, 0.0183]}, "method": {"name": "HSE06 supercell at one k-point, with the atoms held where r²SCAN left them after a search in PBEsol, and corrected for its size", "program": "VASP 6.6.1, with our DFT code for the band gap and the permittivities, and pydefect 0.10.1 for the correction"}, "notes": ["Each charge's spin was chosen at a k-point that splits degenerate levels, and in PBEsol unless another came close there, so a higher one may be the true one. Only the nearest neighbours are listed, so longer bonds may be left out.", "The remaining notes are on the crystal's structure and ground state.", "The gap in r²SCAN is typically 20 to 30% too narrow, by our tests."], "caution": "Some of these results are doubtful; see the notes after them.", "structure": {"cell": {"a": 5.053, "b": 8.613, "c": 8.282, "beta": 91.94}, "sites": [["Si", "4a", 0, 0.1262, 0], ["Si", "4a", 0.0026, 0.2096, 0.6257], ["O", "4a", 0.2995, 0.1562, 0.0661], ["O", "4a", 0.301, 0.2705, 0.6041], ["O", "4a", 0.4402, 0.4433, 0.0183], ["O", "4a", 0.4624, 0.328, 0.313]], "relaxed_in": "r²SCAN", "starting_structure": "a calculated one from the Materials Project"}, "values": {"host_band_gap_eV": 7.5, "stable_charges": [1, 0, -1], "transition_levels": [{"charges": "+1/0", "above_valence_band_eV": 1.2, "below_conduction_band_eV": 6.3}, {"charges": "0/-1", "above_valence_band_eV": 3.75, "below_conduction_band_eV": 3.75}]}, "ground_state": {"method": "r²SCAN", "program": "our DFT code", "energy_above_hull_meV_per_atom": 8, "magnetic_order": "none"}, "notes_on_the_results": {"notes": ["Charges from +1 to −1 were calculated, in a supercell of 48 atoms whose images lie 9.6 Å apart. There, at one mean-value k-point, away from Γ, VASP relaxed 13 defect structures with PBEsol, and then, with r²SCAN, the best at each charge that the defect held. A relaxation stops, often at its first step in the second functional, once it is predicted to gain under 4 meV more in the first or 8 meV in the second, and that gain is counted. One that runs out of steps may have up to 50 meV left. The size correction (after Kumagai and Oba) uses a static permittivity of 3.7 to 3.9 by axis. Of three sites it is on the one that is lowest at a charge of −1, by 0.00 and 0.02 eV in PBEsol. Its other charges were started only there, and on another site its levels may differ. Of the four sites that O has, only three were calculated.", "VASP then ran HSE06 on three of the defect's structures and on the perfect cell, with the atoms held. Those are the states that were stable in r²SCAN or might become so, and the hybrid hasn't tested any other charge. The valence-band top is the perfect cell's highest level, moved by r²SCAN's step from its k-point to the true top, and the gap of 7.5 eV is HSE06's by our DFT code.", "As the Fermi level rises through the gap, the defect's charge goes from +1 to 0, then −1. (+1/0) lies 1.20 eV above the valence-band top and 6.30 eV below the conduction-band bottom. (0/−1) lies 3.75 eV above the valence-band top and 3.75 eV below the conduction-band bottom.", "Counting from the valence-band top, the study from r²SCAN's energies, in the same gap, has (+1/0) at 1.27 eV; (0/−1) at 3.79 eV.", "At a charge of −1, it has 2 Si at 1.62 Å, where O had 2 Si at 1.61 Å, and lies 0.3 Å off the site. At a charge of 0, with one unpaired electron and 84% of the atoms' spin on one N, it has 2 Si at 1.70 Å, where O had 2 Si at 1.61 Å. At a charge of +1, with two unpaired electrons and 80% of the atoms' spin on one N, it has 2 Si at 1.77 Å, where O had 2 Si at 1.61 Å.", "At a charge of +1 at least one starting structure didn't settle, or rearranged the whole cell, and is left out.", "HSE06 often makes so wide a gap too narrow, by a few tenths of an eV or, in the widest, by over 2 eV, so levels may lie further from one edge or both than is given, and one just inside the true gap may be missed.", "The remaining notes are on the crystal's structure and ground state.", "The crystal lies 8 meV per atom above another structure of this formula, a measured one (COD 9005017) in space group P3_221."], "on_the_method": {"known_error": "Only two deep acceptors' levels were checked, which were 0.06 and 0.13 eV deeper than measured."}}, "run_times": {"this_property": ["Our DFT code, r²SCAN single point (12 atoms, 48 k-points): 7 s on 4 vCPUs (AMD EPYC).", "Our DFT code, HSE06 single point with band energies (12 atoms, 30 k-points, bands at 1 k-point): 33 s on 16 vCPUs (AMD EPYC).", "Our DFT code, r²SCAN single point with band energies (12 atoms, 108 k-points, bands at 4 k-points): 13 s on 4 vCPUs (AMD EPYC).", "Our DFT code, r²SCAN DFPT Γ-point phonons, permittivity and Born charges with their ground state (12 atoms, 48 k-points, further k-points of its own for the field's response): 19 s on 16 vCPUs (AMD EPYC).", "pydefect, finite-size charge corrections, 13 runs: 2 to 3 s each on 4 vCPUs, summing to 30 s.", "Its runs, timed or not, include those on the perfect crystal, and the semilocal search for the defect's structures."]}}